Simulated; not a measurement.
{"formula": "MgIr2", "space_group": "P6_3/mmc", "property": "band gap", "method": {"name": "HSE06, without phonons or spin–orbit coupling", "program": "dft", "known_error": "In our tests HSE06 closed several narrow gaps, of up to 0.3 eV, and an optical one of 0.75 eV. A zero can also be false where the real crystal has a lower symmetry."}, "values": {"band_gap_eV": 0.0, "band_gap_with_spin_orbit_eV": null}, "structure": {"cell": {"a": 5.166, "c": 8.39}, "sites": [["Mg", "4f", "1/3", "2/3", 0.0695], ["Ir", "2a", 0, 0, 0], ["Ir", "6h", 0.828, 0.656, 0.25]], "relaxed_in": "r²SCAN", "starting_structure": "a measured one from the Crystallography Open Database"}, "ground_state": {"method": "r²SCAN", "program": "dft", "energy_above_hull_meV_per_atom": 16, "band_gap_eV": 0.0, "band_gap_with_spin_orbit_eV": 0.0, "magnetic_order": "none"}, "notes_on_the_results": {"notes": ["HSE06 with spin–orbit coupling wasn't run, since so plain a metal would have no gap with it either."]}, "run_times": {"this_property": ["HSE06 single point with band energies (12 atoms, 108 k-points, bands at 5 k-points): 1.8 min on 16 vCPUs (AMD EPYC)."]}}